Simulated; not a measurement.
{"formula": "KNaS3", "space_group": "Cmc2_1", "property": "relaxed structure and formation energy", "method": {"name": "r²SCAN+rVV10", "program": "dft"}, "notes": ["A learned potential took the relaxation's first steps, and DFT finished it. No distortion of lower symmetry was looked for, except any that an order of spins or orbitals brings, so the crystal may be unstable against one.", "The hull is built from a list of measured and predicted phases of these elements, in the same method. Most of those were relaxed by a learned potential and then loosely by DFT, which in a few left the potential's cell as it was.", "A label such as S1 counts that element's sites, in the structure's order.", "The formation energy is relative to bcc K, bcc Na and orthorhombic S₈.", "Our list of phases has no other structure of this formula, so none was compared.", "The gap in r²SCAN+rVV10 is typically 20 to 30% too narrow, by our tests."], "structure": {"cell": {"a": 7.156, "b": 8.862, "c": 7.796}, "sites": [["K", "4a", 0, 0.0713, 0], ["Na", "4a", 0, 0.4061, 0.3006], ["S", "4a", 0, 0.2866, 0.6603], ["S", "8b", 0.2332, 0.3317, 0.8133]], "relaxed_in": "r²SCAN+rVV10", "before_relaxation": {"source": "a calculated one, made by putting other elements into a structure from the Materials Project or the Crystallography Open Database and relaxing it with the learned potential PET-OMat", "space_group": "Cmc2_1", "cell": {"a": 7.243, "b": 8.989, "c": 8.222}, "sites": [["K", "4a", 0, 0.0751, 0], ["Na", "4a", 0, 0.4071, 0.3142], ["S", "4a", 0, 0.2872, 0.6606], ["S", "8b", 0.2328, 0.3306, 0.804]]}}, "values": {"formation_energy_eV_per_atom": -0.89, "energy_above_hull_meV_per_atom": 13, "cohesive_energy_eV_per_atom": 3.15, "band_gap_eV": 1.53, "gap_is_direct": false, "least_direct_gap_eV": 1.62, "density_g_per_cm3": 2.13, "volume_Å3_per_atom": 24.72, "magnetic_order": "none", "dimensions_of_bonding": 3, "is_polar": true, "nearest_neighbours_Å": {"S–S": 2.09, "Na–S": 2.84, "K–S": 3.2}, "neighbours": {"K": "8 S at 3.20 to 3.41 Å [2 more S at 3.99 Å]", "Na": "6 S at 2.84 to 3.00 Å", "S1": "2 S at 2.09 Å (106° apart), 2 Na at 2.93 and 3.00 Å and 2 K at 3.26 and 3.41 Å", "S2": "1 S at 2.09 Å, 2 Na at 2.84 and 2.86 Å and 3 K (2 at 3.20 and 1 at 3.22 Å)"}, "shortest_distances_of_other_pairs_Å": {"K–Na": 3.78}, "lowest_mixture_of_other_formulas": [{"formula": "K2S3", "space_group": "Cmc2_1", "share_of_atoms": 0.5, "formation_energy_eV_per_atom": -0.972, "structure_is_from": "the Materials Project"}, {"formula": "NaS2", "space_group": "I-42d", "share_of_atoms": 0.3, "formation_energy_eV_per_atom": -0.716, "structure_is_from": "the Materials Project"}, {"formula": "Na2S2", "space_group": "P6_3/mmc", "share_of_atoms": 0.2, "formation_energy_eV_per_atom": -1.01, "structure_is_from": "the Materials Project"}], "energy_above_that_mixture_meV_per_atom": 13}, "notes_on_the_results": {"notes": ["Through its 6 S, Na shares corners with 6 Na (Na–S–Na 91 to 172°). That count leaves out K.", "No moments survive from a start with parallel spins.", "The band gap is indirect, from a point near k = (0.62, 0, 0) to the zone-boundary point k = (0, 1, 0). The least direct gap lies at the zone-boundary point k = (0, 1, 0). Here k is in the reciprocal axes of the conventional cell."], "on_the_method": {"known_error": "On compounds with a large volume per atom in our tests, it missed measured formation enthalpies by 0.06 eV per atom and volumes by 1.7% on average. Its competing phases and elements may have used any of our builds. Put on one zero, their energies agreed within 0.13 meV per atom in nine of ten, but about one magnetic run in fifty ended in another state."}}, "run_times": {"relaxation_and_ground_state": ["The learned potential PET-MAD, first guess at the structure, which DFT may not use (10 atoms): 15 s on 4 vCPUs (AMD EPYC).", "r²SCAN+rVV10 single point (10 atoms, 45 k-points, spin-polarised): 15 s on 4 vCPUs (Intel Xeon Platinum 8488C).", "r²SCAN+rVV10 single point (10 atoms, 192 k-points): 12 s on 16 vCPUs (Intel Xeon).", "r²SCAN+rVV10 relaxation (10 atoms, 45 k-points, 8 steps): 10 s on 4 vCPUs (Intel Xeon 6975P-C).", "r²SCAN+rVV10 single point with band energies (10 atoms, 45 k-points, bands at 67 k-points): 11 s on 4 vCPUs (AMD EPYC 9R45).", "r²SCAN+rVV10 single point with band energies (10 atoms, 45 k-points, bands at 11 k-points): 5 s on 16 vCPUs (Intel Xeon).", "Together these used 7.9 vCPU-minutes."]}}